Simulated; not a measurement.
{"formula": "LaNiGe3", "space_group": "Cmmm", "property": "relaxed structure and formation energy", "method": {"name": "r²SCAN", "program": "dft", "known_error": "On alloys and other crystals with few anions or none in our tests, it missed measured formation enthalpies by 0.05 eV per atom and volumes by 1.5% on average. Its competing phases and elements may have used any of our builds. Put on one zero, their energies agreed within 0.13 meV per atom in nine of ten, but about one magnetic run in fifty ended in another state."}, "notes": ["A learned potential took the relaxation's first steps, and DFT finished it. No distortion of lower symmetry was looked for, except any that an order of spins or orbitals brings, so the crystal may be unstable against one.", "The hull is built from a list of measured and predicted phases of these elements, in the same method. Most of those were relaxed by a learned potential and then loosely by DFT, which in a few left the potential's cell as it was.", "In our tests the cohesive energies of 22 transition metals missed by 0.4 eV per atom on average, and a compound carries its elements' errors in proportion.", "The states at the Fermi level are averaged over about 0.1 eV.", "A label such as Ge1 counts that element's sites, in the structure's order.", "The formation energy is relative to double hcp La, ferromagnetic fcc Ni and diamond Ge."], "structure": {"cell": {"a": 4.175, "b": 21.932, "c": 4.233}, "sites": [["La", "4i", 0, 0.1676, 0], ["Ni", "4j", 0, 0.3928, 0.5], ["Ge", "4i", 0, 0.444, 0], ["Ge", "4j", 0, 0.0561, 0.5], ["Ge", "4j", 0, 0.2842, 0.5]], "relaxed_in": "r²SCAN", "before_relaxation": {"source": "a calculated one from the Alexandria database", "space_group": "Cmmm", "cell": {"a": 4.191, "b": 22.144, "c": 4.248}, "sites": [["La", "4i", 0, 0.1678, 0], ["Ni", "4j", 0, 0.3915, 0.5], ["Ge", "4i", 0, 0.4436, 0], ["Ge", "4j", 0, 0.0563, 0.5], ["Ge", "4j", 0, 0.284, 0.5]]}}, "values": {"formation_energy_eV_per_atom": -0.629, "energy_above_hull_meV_per_atom": 19, "cohesive_energy_eV_per_atom": 4.67, "band_gap_eV": 0.0, "states_at_fermi_level_per_eV_per_atom": 0.29, "unenhanced_sommerfeld_coefficient_mJ_per_K2_per_mol_of_atoms": 0.69, "density_g_per_cm3": 7.12, "volume_Å3_per_atom": 19.38, "magnetic_order": "none", "dimensions_of_bonding": 3, "is_polar": false, "nearest_neighbours_Å": {"Ni–Ge": 2.37, "La–Ge": 3.15}, "neighbours": {"La": "10 Ge at 3.15 to 3.32 Å and 4 Ni at 3.25 Å", "Ni": "5 Ge (2 at 2.37, 1 at 2.38 and 2 at 2.40 Å) and 4 La at 3.25 Å", "Ge1": "2 Ni at 2.40 Å, 1 Ge at 2.46 Å and 2 La at 3.22 Å [4 more Ge at 2.97 Å]", "Ge2": "2 Ni at 2.37 Å, 1 Ge at 2.46 Å and 2 La at 3.23 Å [4 more Ge at 2.97 Å]", "Ge3": "1 Ni at 2.38 Å, 2 Ge at 2.57 Å and 6 La (4 at 3.15 and 2 at 3.32 Å)"}, "lowest_mixture_of_other_formulas": [{"formula": "LaNiGe2", "space_group": "Cmcm", "share_of_atoms": 0.8, "formation_energy_eV_per_atom": -0.809, "structure_is_from": "the Materials Project"}, {"formula": "Ge", "share_of_atoms": 0.2}], "energy_above_that_mixture_meV_per_atom": 19}, "notes_on_the_results": {"notes": ["Another structure of this formula, one from the Materials Project in space group I4mm, lies 7 meV per atom below the crystal. That structure has a formation energy of −0.636 eV per atom and 18.8 Å³ per atom, and is listed with 5 atoms in its primitive cell. On its own mesh of k-points, that structure's gap is zero in r²SCAN.", "The relaxed crystal is itself among the listed phases, one built by analogy with a form of PrNiGe₃.", "No lower state came from starting with parallel or opposed spins.", "Its electrons could fill whole bands, but these overlap the next by at least 1.73 eV."]}, "run_times": {"relaxation_and_ground_state": ["The learned potential PET-OMat, first guess at the structure, which DFT may not use (10 atoms): 10 s on 4 vCPUs (Intel Xeon).", "r²SCAN single point, 10 runs (10 atoms): from 18 s (60 k-points, spin-polarised) to 56 s (243 k-points, spin-polarised, light settings) on 4 vCPUs (Intel Xeon), summing to 5.0 min.", "r²SCAN single point, 4 runs (20 atoms, spin-polarised, light settings): from 10 s (100 k-points) to 21 s (135 k-points) on 16 vCPUs, summing to 61 s.", "r²SCAN relaxation (10 atoms, 243 k-points, 6 steps): 8 s on 16 vCPUs (AMD EPYC).", "r²SCAN single point with band energies (10 atoms, 240 k-points, bands at 254 k-points): 12 s on 16 vCPUs (AMD EPYC).", "Together these used 42 vCPU-minutes."]}}